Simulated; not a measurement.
{"series": "A film of polar (Pca2₁) Hf₀.₅Zr₀.₅O₂ (001), 8 cation planes thick, at the polar bulk's lattice, between two like electrodes, with Ge in place of all the outermost cations at the top face", "what_changes": "both electrodes", "about": "These values are gathered from the members' own records, and the series may have further members that aren't given here. A pair of members is compared in the methods that have both. The methods disagree on it if two put it in opposite orders, each by more than any stated margin, and it's otherwise too close to tell if one is within that margin. Signs are counted likewise. A percentage is null where the mean size is within the margin. Agreement between methods doesn't show that they're right.", "quantities": [{"quantity": "the electron barrier at the top electrode, with the polarisation pointing towards it, with HSE06's band edges, in eV", "methods_and_checks": ["Each is a shorted, periodic stack at 0 K, relaxed in r²SCAN+rVV10 in VASP from one domain, with interfaces that the learned potential PET-MAD proposed. The other methods are single points on that structure. The electrodes are strained onto the film, by amounts and in cells that can differ between members. An alloy is one ordered arrangement. A stack with an electrode of pure Fe, Co or Ni has collinear spin, and any other has no spin, even if it's magnetic. A barrier is the distance from the Fermi level to the film's band edge, extrapolated to its outermost cations along the straight line of the electrostatic potential at its middle's atoms, whose slope is the field. In a polar (001) fluorite that line is fitted with a tail from each face, which falls to 31% a plane, so its field is the one that the middle would have without the faces' distortions. The values with HSE06's edges are r²SCAN+rVV10's, moved by HSE06's shift of the edge in the film's bulk, so for one bulk their changes are r²SCAN+rVV10's own. These ideal interfaces miss our marks against measured ones, which are rough, oxidised and full of defects. Our 52 barriers with HSE06's edges are a mean of 0.6 eV (28%) off, counting three that we couldn't calculate as wholly wrong, and their changes between electrodes 0.47 eV (94%), with 71% of signs right. In GaN the Fermi level always came out too near the valence band, by up to 1.2 eV. In our own tests, HSE06 in the whole stack differed from its edges alone by a mean of 0.15 eV, and by up to 0.7 (25%). An electrode twice as thick moved two stacks' barriers by up to 0.07 eV (3%), and Quantum ESPRESSO matched VASP's PBEsol barriers to a mean of 0.01 eV (under 1%). Faces of nearly the same energy can have very different barriers, and the search can miss a lower one. Between HfO₂, Hf₀.₅Zr₀.₅O₂ and ZrO₂ on one electrode, beyond the usual shift between those films, 30% of the barriers differed by over 0.25 eV (14% of their mean), and the worst by 2.5 eV, which can reverse the change on switching. So such a difference may come from the face that was found, and not from the film or electrode."], "members": [{"member": "Mo(110)", "note": "Its cell has 79 Å², with an electrode strained by up to 3%. The film is reconstructed at both faces, which can move a barrier by several tenths of an eV. ", "HSE06's edges on r²SCAN+rVV10's line-up": 1.46}, {"member": "Ti-ended TiN(111)", "note": "Its cell has 79 Å², with an electrode strained by up to 1%. The film is reconstructed at both faces, which can move a barrier by several tenths of an eV. ", "HSE06's edges on r²SCAN+rVV10's line-up": 2.15}, {"member": "W(110)", "note": "Its cell has 79 Å², with an electrode strained by up to 2%. The film is reconstructed at the face that the polarisation points away from, which can move a barrier by several tenths of an eV. ", "HSE06's edges on r²SCAN+rVV10's line-up": 1.77}]}, {"quantity": "the electron barrier at the top electrode, with the polarisation pointing towards it, in eV", "methods_and_checks": ["Each is a shorted, periodic stack at 0 K, relaxed in r²SCAN+rVV10 in VASP from one domain, with interfaces that the learned potential PET-MAD proposed. The other methods are single points on that structure. The electrodes are strained onto the film, by amounts and in cells that can differ between members. An alloy is one ordered arrangement. A stack with an electrode of pure Fe, Co or Ni has collinear spin, and any other has no spin, even if it's magnetic. A barrier is the distance from the Fermi level to the film's band edge, extrapolated to its outermost cations along the straight line of the electrostatic potential at its middle's atoms, whose slope is the field. In a polar (001) fluorite that line is fitted with a tail from each face, which falls to 31% a plane, so its field is the one that the middle would have without the faces' distortions. These ideal interfaces miss our marks against measured ones, which are rough, oxidised and full of defects. Our 52 barriers with HSE06's edges are a mean of 0.6 eV (28%) off, counting three that we couldn't calculate as wholly wrong, and their changes between electrodes 0.47 eV (94%), with 71% of signs right. In GaN the Fermi level always came out too near the valence band, by up to 1.2 eV. In our own tests, HSE06 in the whole stack differed from its edges alone by a mean of 0.15 eV, and by up to 0.7 (25%). An electrode twice as thick moved two stacks' barriers by up to 0.07 eV (3%), and Quantum ESPRESSO matched VASP's PBEsol barriers to a mean of 0.01 eV (under 1%). Faces of nearly the same energy can have very different barriers, and the search can miss a lower one. Between HfO₂, Hf₀.₅Zr₀.₅O₂ and ZrO₂ on one electrode, beyond the usual shift between those films, 30% of the barriers differed by over 0.25 eV (14% of their mean), and the worst by 2.5 eV, which can reverse the change on switching. So such a difference may come from the face that was found, and not from the film or electrode."], "members": [{"member": "Mo(110)", "note": "Its cell has 79 Å², with an electrode strained by up to 3%. The film is reconstructed at both faces, which can move a barrier by several tenths of an eV. ", "r²SCAN+rVV10": 1.04, "PBEsol": 0.89, "LDA": 0.87, "RPBE": 0.92}, {"member": "Ti-ended TiN(111)", "note": "Its cell has 79 Å², with an electrode strained by up to 1%. The film is reconstructed at both faces, which can move a barrier by several tenths of an eV. ", "r²SCAN+rVV10": 1.73, "PBEsol": 1.54, "LDA": 1.53, "RPBE": 1.59}, {"member": "W(110)", "note": "Its cell has 79 Å², with an electrode strained by up to 2%. The film is reconstructed at the face that the polarisation points away from, which can move a barrier by several tenths of an eV. ", "r²SCAN+rVV10": 1.35, "PBEsol": 1.19, "LDA": 1.17, "RPBE": 1.22}], "agreement": {"margin": 0.05, "all methods": {"on_each_member's_sign": {"agree": 3, "disagree": 0}, "on_each_pair's_order": {"agree": 3, "disagree": 0}}, "PBEsol against r²SCAN+rVV10": {"on_each_member's_sign": {"agree": 3, "disagree": 0}, "on_each_pair's_order": {"agree": 3, "disagree": 0}, "mean_difference": -0.167, "mean_absolute_difference_as_percent_of_the_mean_size": 12.1, "mean_absolute_difference_in_changes_between_members_as_percent_of_their_mean_size": 5.8}, "LDA against r²SCAN+rVV10": {"on_each_member's_sign": {"agree": 3, "disagree": 0}, "on_each_pair's_order": {"agree": 3, "disagree": 0}, "mean_difference": -0.183, "mean_absolute_difference_as_percent_of_the_mean_size": 13.3, "mean_absolute_difference_in_changes_between_members_as_percent_of_their_mean_size": 4.3}, "RPBE against r²SCAN+rVV10": {"on_each_member's_sign": {"agree": 3, "disagree": 0}, "on_each_pair's_order": {"agree": 3, "disagree": 0}, "mean_difference": -0.13, "mean_absolute_difference_as_percent_of_the_mean_size": 9.5, "mean_absolute_difference_in_changes_between_members_as_percent_of_their_mean_size": 2.9}}}, {"quantity": "the electron barrier at the top electrode, with the polarisation pointing away from it, with HSE06's band edges, in eV", "methods_and_checks": ["Each is a shorted, periodic stack at 0 K, relaxed in r²SCAN+rVV10 in VASP from one domain, with interfaces that the learned potential PET-MAD proposed. The other methods are single points on that structure. The electrodes are strained onto the film, by amounts and in cells that can differ between members. An alloy is one ordered arrangement. A stack with an electrode of pure Fe, Co or Ni has collinear spin, and any other has no spin, even if it's magnetic. A barrier is the distance from the Fermi level to the film's band edge, extrapolated to its outermost cations along the straight line of the electrostatic potential at its middle's atoms, whose slope is the field. In a polar (001) fluorite that line is fitted with a tail from each face, which falls to 31% a plane, so its field is the one that the middle would have without the faces' distortions. The values with HSE06's edges are r²SCAN+rVV10's, moved by HSE06's shift of the edge in the film's bulk, so for one bulk their changes are r²SCAN+rVV10's own. These ideal interfaces miss our marks against measured ones, which are rough, oxidised and full of defects. Our 52 barriers with HSE06's edges are a mean of 0.6 eV (28%) off, counting three that we couldn't calculate as wholly wrong, and their changes between electrodes 0.47 eV (94%), with 71% of signs right. In GaN the Fermi level always came out too near the valence band, by up to 1.2 eV. In our own tests, HSE06 in the whole stack differed from its edges alone by a mean of 0.15 eV, and by up to 0.7 (25%). An electrode twice as thick moved two stacks' barriers by up to 0.07 eV (3%), and Quantum ESPRESSO matched VASP's PBEsol barriers to a mean of 0.01 eV (under 1%). Faces of nearly the same energy can have very different barriers, and the search can miss a lower one. Between HfO₂, Hf₀.₅Zr₀.₅O₂ and ZrO₂ on one electrode, beyond the usual shift between those films, 30% of the barriers differed by over 0.25 eV (14% of their mean), and the worst by 2.5 eV, which can reverse the change on switching. So such a difference may come from the face that was found, and not from the film or electrode."], "members": [{"member": "Mo(110)", "note": "Its cell has 79 Å², with an electrode strained by up to 3%. The film is reconstructed at both faces, which can move a barrier by several tenths of an eV. ", "HSE06's edges on r²SCAN+rVV10's line-up": 3.14}, {"member": "Ti-ended TiN(111)", "note": "Its cell has 79 Å², with an electrode strained by up to 1%. The film is reconstructed at both faces, which can move a barrier by several tenths of an eV. ", "HSE06's edges on r²SCAN+rVV10's line-up": 2.78}, {"member": "W(110)", "note": "Its cell has 79 Å², with an electrode strained by up to 2%. The film is reconstructed at the face that the polarisation points away from, which can move a barrier by several tenths of an eV. ", "HSE06's edges on r²SCAN+rVV10's line-up": 3.14}]}, {"quantity": "the electron barrier at the top electrode, with the polarisation pointing away from it, in eV", "methods_and_checks": ["Each is a shorted, periodic stack at 0 K, relaxed in r²SCAN+rVV10 in VASP from one domain, with interfaces that the learned potential PET-MAD proposed. The other methods are single points on that structure. The electrodes are strained onto the film, by amounts and in cells that can differ between members. An alloy is one ordered arrangement. A stack with an electrode of pure Fe, Co or Ni has collinear spin, and any other has no spin, even if it's magnetic. A barrier is the distance from the Fermi level to the film's band edge, extrapolated to its outermost cations along the straight line of the electrostatic potential at its middle's atoms, whose slope is the field. In a polar (001) fluorite that line is fitted with a tail from each face, which falls to 31% a plane, so its field is the one that the middle would have without the faces' distortions. These ideal interfaces miss our marks against measured ones, which are rough, oxidised and full of defects. Our 52 barriers with HSE06's edges are a mean of 0.6 eV (28%) off, counting three that we couldn't calculate as wholly wrong, and their changes between electrodes 0.47 eV (94%), with 71% of signs right. In GaN the Fermi level always came out too near the valence band, by up to 1.2 eV. In our own tests, HSE06 in the whole stack differed from its edges alone by a mean of 0.15 eV, and by up to 0.7 (25%). An electrode twice as thick moved two stacks' barriers by up to 0.07 eV (3%), and Quantum ESPRESSO matched VASP's PBEsol barriers to a mean of 0.01 eV (under 1%). Faces of nearly the same energy can have very different barriers, and the search can miss a lower one. Between HfO₂, Hf₀.₅Zr₀.₅O₂ and ZrO₂ on one electrode, beyond the usual shift between those films, 30% of the barriers differed by over 0.25 eV (14% of their mean), and the worst by 2.5 eV, which can reverse the change on switching. So such a difference may come from the face that was found, and not from the film or electrode."], "members": [{"member": "Mo(110)", "note": "Its cell has 79 Å², with an electrode strained by up to 3%. The film is reconstructed at both faces, which can move a barrier by several tenths of an eV. ", "r²SCAN+rVV10": 2.72, "PBEsol": 2.38, "LDA": 2.36, "RPBE": 2.45}, {"member": "Ti-ended TiN(111)", "note": "Its cell has 79 Å², with an electrode strained by up to 1%. The film is reconstructed at both faces, which can move a barrier by several tenths of an eV. ", "r²SCAN+rVV10": 2.36, "PBEsol": 2.09, "LDA": 2.11, "RPBE": 2.15}, {"member": "W(110)", "note": "Its cell has 79 Å², with an electrode strained by up to 2%. The film is reconstructed at the face that the polarisation points away from, which can move a barrier by several tenths of an eV. ", "r²SCAN+rVV10": 2.72, "PBEsol": 2.39, "LDA": 2.37, "RPBE": 2.45}], "agreement": {"margin": 0.05, "all methods": {"on_each_member's_sign": {"agree": 3, "disagree": 0}, "on_each_pair's_order": {"agree": 2, "disagree": 0, "too_close_to_tell": 1}}, "PBEsol against r²SCAN+rVV10": {"on_each_member's_sign": {"agree": 3, "disagree": 0}, "on_each_pair's_order": {"agree": 2, "disagree": 0, "too_close_to_tell": 1}, "mean_difference": -0.313, "mean_absolute_difference_as_percent_of_the_mean_size": 12.1, "mean_absolute_difference_in_changes_between_members_as_percent_of_their_mean_size": 19.4}, "LDA against r²SCAN+rVV10": {"on_each_member's_sign": {"agree": 3, "disagree": 0}, "on_each_pair's_order": {"agree": 2, "disagree": 0, "too_close_to_tell": 1}, "mean_difference": -0.32, "mean_absolute_difference_as_percent_of_the_mean_size": 12.3, "mean_absolute_difference_in_changes_between_members_as_percent_of_their_mean_size": 30.6}, "RPBE against r²SCAN+rVV10": {"on_each_member's_sign": {"agree": 3, "disagree": 0}, "on_each_pair's_order": {"agree": 2, "disagree": 0, "too_close_to_tell": 1}, "mean_difference": -0.25, "mean_absolute_difference_as_percent_of_the_mean_size": 9.6, "mean_absolute_difference_in_changes_between_members_as_percent_of_their_mean_size": 16.7}}}, {"quantity": "the upward polarisation in the film's middle, as a share of the bulk's at the same strain, after relaxing from the upward state", "methods_and_checks": ["Each is a shorted, periodic stack at 0 K, relaxed in r²SCAN+rVV10 in VASP from one domain, with interfaces that the learned potential PET-MAD proposed. The other methods are single points on that structure. The electrodes are strained onto the film, by amounts and in cells that can differ between members. An alloy is one ordered arrangement. A stack with an electrode of pure Fe, Co or Ni has collinear spin, and any other has no spin, even if it's magnetic. The barriers' changes on switching also miss our mark. Eight are a mean of 0.7 eV (130%) from measured ones, which is worse than guessing no change. SrRuO₃'s screening length on BaTiO₃ is 2.1 and 3.4 times two measured ones. An electrode twice as thick moved two stacks' changes by 0.05 eV (14 and 10%). Faces of nearly the same energy can have very different barriers, and the search can miss a lower one. Between HfO₂, Hf₀.₅Zr₀.₅O₂ and ZrO₂ on one electrode, beyond the usual shift between those films, 30% of the barriers differed by over 0.25 eV (14% of their mean), and the worst by 2.5 eV, which can reverse the change on switching. So such a difference may come from the face that was found, and not from the film or electrode."], "members": [{"member": "Mo(110)", "note": "Its cell has 79 Å², with an electrode strained by up to 3%. The film is reconstructed at both faces, which can move a barrier by several tenths of an eV. ", "r²SCAN+rVV10": 0.91}, {"member": "Ti-ended TiN(111)", "note": "Its cell has 79 Å², with an electrode strained by up to 1%. The film is reconstructed at both faces, which can move a barrier by several tenths of an eV. ", "r²SCAN+rVV10": 1.11}, {"member": "W(110)", "note": "Its cell has 79 Å², with an electrode strained by up to 2%. The film is reconstructed at the face that the polarisation points away from, which can move a barrier by several tenths of an eV. ", "r²SCAN+rVV10": 0.96}]}, {"quantity": "the downward polarisation in the film's middle, as a share of the bulk's at the same strain, after relaxing from the downward state", "methods_and_checks": ["Each is a shorted, periodic stack at 0 K, relaxed in r²SCAN+rVV10 in VASP from one domain, with interfaces that the learned potential PET-MAD proposed. The other methods are single points on that structure. The electrodes are strained onto the film, by amounts and in cells that can differ between members. An alloy is one ordered arrangement. A stack with an electrode of pure Fe, Co or Ni has collinear spin, and any other has no spin, even if it's magnetic. The barriers' changes on switching also miss our mark. Eight are a mean of 0.7 eV (130%) from measured ones, which is worse than guessing no change. SrRuO₃'s screening length on BaTiO₃ is 2.1 and 3.4 times two measured ones. An electrode twice as thick moved two stacks' changes by 0.05 eV (14 and 10%). Faces of nearly the same energy can have very different barriers, and the search can miss a lower one. Between HfO₂, Hf₀.₅Zr₀.₅O₂ and ZrO₂ on one electrode, beyond the usual shift between those films, 30% of the barriers differed by over 0.25 eV (14% of their mean), and the worst by 2.5 eV, which can reverse the change on switching. So such a difference may come from the face that was found, and not from the film or electrode."], "members": [{"member": "Mo(110)", "note": "Its cell has 79 Å², with an electrode strained by up to 3%. The film is reconstructed at both faces, which can move a barrier by several tenths of an eV. ", "r²SCAN+rVV10": 0.75}, {"member": "Ti-ended TiN(111)", "note": "Its cell has 79 Å², with an electrode strained by up to 1%. The film is reconstructed at both faces, which can move a barrier by several tenths of an eV. ", "r²SCAN+rVV10": 0.6}, {"member": "W(110)", "note": "Its cell has 79 Å², with an electrode strained by up to 2%. The film is reconstructed at the face that the polarisation points away from, which can move a barrier by several tenths of an eV. ", "r²SCAN+rVV10": 0.87}]}, {"quantity": "the top electrode's electron barrier with the polarisation pointing away from it, less that with it pointing towards it, in eV", "methods_and_checks": ["Each is a shorted, periodic stack at 0 K, relaxed in r²SCAN+rVV10 in VASP from one domain, with interfaces that the learned potential PET-MAD proposed. The other methods are single points on that structure. The electrodes are strained onto the film, by amounts and in cells that can differ between members. An alloy is one ordered arrangement. A stack with an electrode of pure Fe, Co or Ni has collinear spin, and any other has no spin, even if it's magnetic. A barrier is the distance from the Fermi level to the film's band edge, extrapolated to its outermost cations along the straight line of the electrostatic potential at its middle's atoms, whose slope is the field. In a polar (001) fluorite that line is fitted with a tail from each face, which falls to 31% a plane, so its field is the one that the middle would have without the faces' distortions. A cubic electrode on a perovskite starts from one registry in both polarities, and otherwise each polarity has its own lowest interfaces. A change in their bonding can outweigh the imperfect screening, and reverse the sign. The barriers' changes on switching also miss our mark. Eight are a mean of 0.7 eV (130%) from measured ones, which is worse than guessing no change. SrRuO₃'s screening length on BaTiO₃ is 2.1 and 3.4 times two measured ones. An electrode twice as thick moved two stacks' changes by 0.05 eV (14 and 10%). Faces of nearly the same energy can have very different barriers, and the search can miss a lower one. Between HfO₂, Hf₀.₅Zr₀.₅O₂ and ZrO₂ on one electrode, beyond the usual shift between those films, 30% of the barriers differed by over 0.25 eV (14% of their mean), and the worst by 2.5 eV, which can reverse the change on switching. So such a difference may come from the face that was found, and not from the film or electrode."], "members": [{"member": "Mo(110)", "note": "Its cell has 79 Å², with an electrode strained by up to 3%. The film is reconstructed at both faces, which can move a barrier by several tenths of an eV. ", "r²SCAN+rVV10": 1.68, "PBEsol": 1.49, "LDA": 1.49, "RPBE": 1.53}, {"member": "Ti-ended TiN(111)", "note": "Its cell has 79 Å², with an electrode strained by up to 1%. The film is reconstructed at both faces, which can move a barrier by several tenths of an eV. ", "r²SCAN+rVV10": 0.63, "PBEsol": 0.55, "LDA": 0.58, "RPBE": 0.56}, {"member": "W(110)", "note": "Its cell has 79 Å², with an electrode strained by up to 2%. The film is reconstructed at the face that the polarisation points away from, which can move a barrier by several tenths of an eV. ", "r²SCAN+rVV10": 1.37, "PBEsol": 1.2, "LDA": 1.21, "RPBE": 1.23}], "agreement": {"margin": 0.05, "all methods": {"on_each_member's_sign": {"agree": 3, "disagree": 0}, "on_each_pair's_order": {"agree": 3, "disagree": 0}}, "PBEsol against r²SCAN+rVV10": {"on_each_member's_sign": {"agree": 3, "disagree": 0}, "on_each_pair's_order": {"agree": 3, "disagree": 0}, "mean_difference": -0.147, "mean_absolute_difference_as_percent_of_the_mean_size": 12.0, "mean_absolute_difference_in_changes_between_members_as_percent_of_their_mean_size": 10.5}, "LDA against r²SCAN+rVV10": {"on_each_member's_sign": {"agree": 3, "disagree": 0}, "on_each_pair's_order": {"agree": 3, "disagree": 0}, "mean_difference": -0.133, "mean_absolute_difference_as_percent_of_the_mean_size": 10.9, "mean_absolute_difference_in_changes_between_members_as_percent_of_their_mean_size": 13.3}, "RPBE against r²SCAN+rVV10": {"on_each_member's_sign": {"agree": 3, "disagree": 0}, "on_each_pair's_order": {"agree": 3, "disagree": 0}, "mean_difference": -0.12, "mean_absolute_difference_as_percent_of_the_mean_size": 9.8, "mean_absolute_difference_in_changes_between_members_as_percent_of_their_mean_size": 7.6}}}, {"quantity": "the top electrode's effective screening length, in Å", "methods_and_checks": ["Each is a shorted, periodic stack at 0 K, relaxed in r²SCAN+rVV10 in VASP from one domain, with interfaces that the learned potential PET-MAD proposed. The other methods are single points on that structure. The electrodes are strained onto the film, by amounts and in cells that can differ between members. An alloy is one ordered arrangement. A stack with an electrode of pure Fe, Co or Ni has collinear spin, and any other has no spin, even if it's magnetic. A barrier is the distance from the Fermi level to the film's band edge, extrapolated to its outermost cations along the straight line of the electrostatic potential at its middle's atoms, whose slope is the field. In a polar (001) fluorite that line is fitted with a tail from each face, which falls to 31% a plane, so its field is the one that the middle would have without the faces' distortions. The effective screening length is ε₀ times the barrier's change on switching, over the displacement field's. A cubic electrode on a perovskite starts from one registry in both polarities, and otherwise each polarity has its own lowest interfaces. A change in their bonding can outweigh the imperfect screening, and reverse the sign. The barriers' changes on switching also miss our mark. Eight are a mean of 0.7 eV (130%) from measured ones, which is worse than guessing no change. SrRuO₃'s screening length on BaTiO₃ is 2.1 and 3.4 times two measured ones. An electrode twice as thick moved two stacks' changes by 0.05 eV (14 and 10%). Faces of nearly the same energy can have very different barriers, and the search can miss a lower one. Between HfO₂, Hf₀.₅Zr₀.₅O₂ and ZrO₂ on one electrode, beyond the usual shift between those films, 30% of the barriers differed by over 0.25 eV (14% of their mean), and the worst by 2.5 eV, which can reverse the change on switching. So such a difference may come from the face that was found, and not from the film or electrode."], "members": [{"member": "Mo(110)", "note": "Its cell has 79 Å², with an electrode strained by up to 3%. The film is reconstructed at both faces, which can move a barrier by several tenths of an eV. ", "r²SCAN+rVV10": 0.173}, {"member": "Ti-ended TiN(111)", "note": "Its cell has 79 Å², with an electrode strained by up to 1%. The film is reconstructed at both faces, which can move a barrier by several tenths of an eV. ", "r²SCAN+rVV10": 0.062}, {"member": "W(110)", "note": "Its cell has 79 Å², with an electrode strained by up to 2%. The film is reconstructed at the face that the polarisation points away from, which can move a barrier by several tenths of an eV. ", "r²SCAN+rVV10": 0.124}]}, {"quantity": "the built-in voltage, as the top's electron barrier less the bottom's at no displacement field, in V", "methods_and_checks": ["Each is a shorted, periodic stack at 0 K, relaxed in r²SCAN+rVV10 in VASP from one domain, with interfaces that the learned potential PET-MAD proposed. The other methods are single points on that structure. The electrodes are strained onto the film, by amounts and in cells that can differ between members. An alloy is one ordered arrangement. A stack with an electrode of pure Fe, Co or Ni has collinear spin, and any other has no spin, even if it's magnetic. A barrier is the distance from the Fermi level to the film's band edge, extrapolated to its outermost cations along the straight line of the electrostatic potential at its middle's atoms, whose slope is the field. In a polar (001) fluorite that line is fitted with a tail from each face, which falls to 31% a plane, so its field is the one that the middle would have without the faces' distortions. The four built-in voltages that we checked against measurements were a mean of 1.3 V (about 190%) off, and two had the wrong sign. Faces of nearly the same energy can have very different barriers, and the search can miss a lower one. Between HfO₂, Hf₀.₅Zr₀.₅O₂ and ZrO₂ on one electrode, beyond the usual shift between those films, 30% of the barriers differed by over 0.25 eV (14% of their mean), and the worst by 2.5 eV, which can reverse the change on switching. So such a difference may come from the face that was found, and not from the film or electrode."], "members": [{"member": "Mo(110)", "note": "Its cell has 79 Å², with an electrode strained by up to 3%. The film is reconstructed at both faces, which can move a barrier by several tenths of an eV. ", "r²SCAN+rVV10": 0.49, "PBEsol": 0.47, "LDA": 0.5, "RPBE": 0.46}, {"member": "Ti-ended TiN(111)", "note": "Its cell has 79 Å², with an electrode strained by up to 1%. The film is reconstructed at both faces, which can move a barrier by several tenths of an eV. ", "r²SCAN+rVV10": 1.51, "PBEsol": 1.39, "LDA": 1.44, "RPBE": 1.42}, {"member": "W(110)", "note": "Its cell has 79 Å², with an electrode strained by up to 2%. The film is reconstructed at the face that the polarisation points away from, which can move a barrier by several tenths of an eV. ", "r²SCAN+rVV10": 0.3, "PBEsol": 0.31, "LDA": 0.35, "RPBE": 0.29}], "agreement": {"margin": 0.05, "all methods": {"on_each_member's_sign": {"agree": 3, "disagree": 0}, "on_each_pair's_order": {"agree": 3, "disagree": 0}}, "PBEsol against r²SCAN+rVV10": {"on_each_member's_sign": {"agree": 3, "disagree": 0}, "on_each_pair's_order": {"agree": 3, "disagree": 0}, "mean_difference": -0.0433, "mean_absolute_difference_as_percent_of_the_mean_size": 6.5, "mean_absolute_difference_in_changes_between_members_as_percent_of_their_mean_size": 10.7}, "LDA against r²SCAN+rVV10": {"on_each_member's_sign": {"agree": 3, "disagree": 0}, "on_each_pair's_order": {"agree": 3, "disagree": 0}, "mean_difference": -0.00333, "mean_absolute_difference_as_percent_of_the_mean_size": 5.7, "mean_absolute_difference_in_changes_between_members_as_percent_of_their_mean_size": 9.9}, "RPBE against r²SCAN+rVV10": {"on_each_member's_sign": {"agree": 3, "disagree": 0}, "on_each_pair's_order": {"agree": 3, "disagree": 0}, "mean_difference": -0.0433, "mean_absolute_difference_as_percent_of_the_mean_size": 5.7, "mean_absolute_difference_in_changes_between_members_as_percent_of_their_mean_size": 6.6}}}, {"quantity": "the energy polarised upwards less downwards, in J/m²", "methods_and_checks": ["Each is a shorted, periodic stack at 0 K, relaxed in r²SCAN+rVV10 in VASP from one domain, with interfaces that the learned potential PET-MAD proposed. The other methods are single points on that structure. The electrodes are strained onto the film, by amounts and in cells that can differ between members. An alloy is one ordered arrangement. A stack with an electrode of pure Fe, Co or Ni has collinear spin, and any other has no spin, even if it's magnetic. These energies have no measured values to be checked against. Faces of nearly the same energy can have very different barriers, and the search can miss a lower one. Between HfO₂, Hf₀.₅Zr₀.₅O₂ and ZrO₂ on one electrode, beyond the usual shift between those films, 30% of the barriers differed by over 0.25 eV (14% of their mean), and the worst by 2.5 eV, which can reverse the change on switching. So such a difference may come from the face that was found, and not from the film or electrode."], "members": [{"member": "Mo(110)", "note": "Its cell has 79 Å², with an electrode strained by up to 3%. The film is reconstructed at both faces, which can move a barrier by several tenths of an eV. ", "r²SCAN+rVV10": -0.29, "PBEsol": -0.26, "LDA": -0.3, "RPBE": -0.18}, {"member": "Ti-ended TiN(111)", "note": "Its cell has 79 Å², with an electrode strained by up to 1%. The film is reconstructed at both faces, which can move a barrier by several tenths of an eV. ", "r²SCAN+rVV10": -0.99, "PBEsol": -0.88, "LDA": -0.76, "RPBE": -1.21}, {"member": "W(110)", "note": "Its cell has 79 Å², with an electrode strained by up to 2%. The film is reconstructed at the face that the polarisation points away from, which can move a barrier by several tenths of an eV. ", "r²SCAN+rVV10": -0.1, "PBEsol": -0.09, "LDA": -0.15, "RPBE": 0.05}], "agreement": {"margin": 0.03, "all methods": {"on_each_member's_sign": {"agree": 2, "disagree": 1}, "on_each_pair's_order": {"agree": 3, "disagree": 0}}, "PBEsol against r²SCAN+rVV10": {"on_each_member's_sign": {"agree": 3, "disagree": 0}, "on_each_pair's_order": {"agree": 3, "disagree": 0}, "mean_difference": 0.05, "mean_absolute_difference_as_percent_of_the_mean_size": 10.9, "mean_absolute_difference_in_changes_between_members_as_percent_of_their_mean_size": 11.2}, "LDA against r²SCAN+rVV10": {"on_each_member's_sign": {"agree": 3, "disagree": 0}, "on_each_pair's_order": {"agree": 3, "disagree": 0}, "mean_difference": 0.0567, "mean_absolute_difference_as_percent_of_the_mean_size": 21.0, "mean_absolute_difference_in_changes_between_members_as_percent_of_their_mean_size": 31.5}, "RPBE against r²SCAN+rVV10": {"on_each_member's_sign": {"agree": 2, "disagree": 1}, "on_each_pair's_order": {"agree": 3, "disagree": 0}, "mean_difference": 0.0133, "mean_absolute_difference_as_percent_of_the_mean_size": 34.8, "mean_absolute_difference_in_changes_between_members_as_percent_of_their_mean_size": 41.6}}}]}